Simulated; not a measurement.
{"formula": "NaAg3S2", "space_group": "Fd-3m", "property": "spin–orbit splittings at the band edges", "method": {"name": "r²SCAN with spin–orbit coupling", "program": "dft", "known_error": "In our tests on 11 semiconductors with no atom heavier than tellurium, r²SCAN's split-off energies were typically 5% under the measured ones (in Carrier and Wei, arXiv:cond-mat/0403409), while its gaps are usually too narrow, and its spin splittings have had only one test against measurement (Sakano et al., arXiv:1205.3005)."}, "notes": ["The bands, and so the gap, were made self-consistent with spin–orbit coupling, with no atom moved.", "The crystal has an inversion, which with time reversal keeps every level twofold, so no band's spins are split.", "The remaining notes are on the crystal's structure and ground state.", "r²SCAN puts Cu's and Ag's filled d levels too high, so such a compound's gap is typically 0.6 to 1.1 eV too narrow, and can close."], "caution": "The crystal's structure or ground state is in some doubt; see the notes after the results.", "structure": {"origin_choice": 2, "cell": {"a": 12.407}, "sites": [["Na", "16c", 0, 0, 0], ["Ag", "48f", 0.4534, 0.125, 0.125], ["S", "32e", 0.2359, 0.2359, 0.2359]], "relaxed_in": "r²SCAN", "starting_structure": "a measured one from the Crystallography Open Database"}, "values": {"r²SCAN_gap_without_the_coupling_eV": 1.44, "r²SCAN_gap_with_the_coupling_eV": 1.44, "valence_top_at": "Γ", "conduction_bottom_at": "Γ", "valence_spin_splitting_meV": 0, "valence_spin_splitting_coefficient_α_eV_Å": 0, "conduction_spin_splitting_meV": 0, "conduction_spin_splitting_coefficient_α_eV_Å": 0}, "ground_state": {"method": "r²SCAN", "program": "dft", "energy_above_hull_meV_per_atom": 0, "magnetic_order": "none"}, "notes_on_the_results": {"notes": ["Without the coupling, neither edge is a threefold level that lies clear of the other bands, so no split-off energy is given.", "The remaining notes are on the crystal's structure and ground state.", "Learned potentials relaxed some other structures of this formula and put them higher, and DFT didn't calculate them, so one may still be lower."]}, "run_times": {"this_property": ["r²SCAN+SOC single point with band energies (24 atoms, 3×3×3 k-mesh, with a search for the band edges over many further k-points): 20 s on 16 vCPUs (AMD EPYC)."]}}